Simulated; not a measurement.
{"formula": "CaBe2P2", "space_group": "P-3m1", "property": "effective masses", "method": {"name": "r²SCAN without spin–orbit coupling or phonons, as the bare bands' conductivity masses, averaged over each edge's carriers at 300 K", "program": "The DFT code and BoltzTraP2 26.3.1", "known_error": "In our tests against HSE06 with spin–orbit coupling, r²SCAN's mean masses were 8% off for the electrons of 12 semiconductors and 13% off for the holes of nine, which were mostly too light."}, "notes": ["A carrier's mass is the harmonic mean over directions.", "The distance to the next band is the least at one k-point, among the states within 0.1 eV of the edge."], "values": {"electron_mass_mₑ": 0.45, "electron_masses_by_direction_mₑ": {"in the ab plane": 0.31, "along c": 6.5}, "electron_density_of_states_mass_mₑ": 2.7, "effective_density_of_conduction_states_at_300_K_per_cm3": 1.1e+20, "conduction_bottom_at": "M", "distance_to_the_next_conduction_band_eV": 1.01, "hole_mass_mₑ": 0.35, "hole_masses_by_direction_mₑ": {"in the ab plane": 0.29, "along c": 0.63}, "hole_density_of_states_mass_mₑ": 0.67, "effective_density_of_valence_states_at_300_K_per_cm3": 1.4e+19, "valence_top_at": "Γ", "distance_to_the_next_valence_band_eV": 0.0}, "structure": {"cell": {"a": 3.742, "c": 6.604}, "sites": [["Ca", "1a", 0, 0, 0], ["Be", "2d", "1/3", "2/3", 0.3777], ["P", "2d", "1/3", "2/3", 0.7158]], "relaxed_in": "r²SCAN", "starting_structure": "a calculated one from the Materials Project"}, "ground_state": {"method": "r²SCAN", "program": "dft", "energy_above_hull_meV_per_atom": 0, "magnetic_order": "none"}, "notes_on_the_results": {"notes": ["Two bands meet at the valence top.", "The remaining notes are on the crystal's structure and ground state.", "At its size, the gap in r²SCAN is typically 20 to 40% too narrow, by our tests, and can be under half the real one."]}, "run_times": {"this_property": ["r²SCAN single point with band energies, 5 runs (5 atoms, 144 k-points): from 6 s (bands at 94 k-points) to 10 s (bands at 320 k-points) on 4 vCPUs (AMD EPYC), summing to 36 s.", "BoltzTraP2, band interpolation and Boltzmann transport (5 atoms, 4 bands, 588 irreducible k-points): 16 s on 4 vCPUs (AMD EPYC).", "Together these used 3.5 vCPU-minutes."]}}